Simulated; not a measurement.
{"formula": "SrSnO3", "space_group": "Cmcm", "property": "electric field gradients and quadrupole couplings", "method": {"name": "r²SCAN", "program": "dft", "known_error": "In our tests on 74 crystals, 83 quadrupole couplings of various elements lay typically 10% from the measured ones, and within 25% four times in five, though small ones can be far off."}, "notes": ["The gradients are for atoms at rest. Vzz is the tensor's principal value of largest size. A coupling is the size of eQVzz/h, for the isotope's tabulated quadrupole moment Q (Stone, IAEA, INDC(NDS)-0833, 2021). A site's number counts its element's sites in the structure's order.", "Spin–orbit coupling is left out, which can move the gradients at and beside Sn. In our tests it moved some heavy elements' by next to nothing, and Bi's in Bi₂Se₃ by over half.", "The remaining notes are on the crystal's structure and ground state.", "The gap in r²SCAN is typically 20 to 30% too narrow, by our tests."], "caution": "Some of these results are doubtful; see the notes after them.", "structure": {"cell": {"a": 3.187, "b": 10.78, "c": 7.706}, "sites": [["Sr", "4c", 0, 0.2562, 0.25], ["Sn", "4a", 0, 0, 0], ["O", "4c", 0, 0.9337, 0.25], ["O", "8f", 0, 0.3748, 0.5489]], "relaxed_in": "r²SCAN", "starting_structure": "a calculated one from the Alexandria database"}, "values": {"sites": {"Sr": {"Vzz_1e21_V_per_m2": 6.04, "asymmetry": 0.49, "isotope": "87Sr", "quadrupole_coupling_size_MHz": 44.6, "highest_NQR_line_MHz": 7.28}, "Sn": {"Vzz_1e21_V_per_m2": 6.77, "asymmetry": 0.42}, "O1": {"Vzz_1e21_V_per_m2": 9.21, "asymmetry": 0.81, "Vzz_axis": "along c", "isotope": "17O", "quadrupole_coupling_size_MHz": 5.7, "highest_NQR_line_MHz": 1.56}, "O2": {"Vzz_1e21_V_per_m2": -7.7, "asymmetry": 0.76, "Vzz_axis": "at 89° to its shortest bond (to Sn)", "isotope": "17O", "quadrupole_coupling_size_MHz": 4.77, "highest_NQR_line_MHz": 1.31}}}, "measured": ["Measured on SrSnO3 (Pnma): field gradient asymmetry 0.73 (for Sr, by nuclear magnetic resonance).", "Measured on SrSnO3 (Pnma): quadrupole coupling 31.6 MHz (for Sr, for ⁸⁷Sr, by nuclear magnetic resonance)."], "ground_state": {"method": "r²SCAN", "program": "dft", "energy_above_hull_meV_per_atom": 68, "magnetic_order": "none"}, "notes_on_the_results": {"notes": ["By Löwdin's projections, O1's p orbital along the axis of Vzz holds 1.54 electrons, and the two across it 1.77 each on average; O2's p orbital along the axis of Vzz holds 1.80 electrons, and the two across it 1.62 each on average. These counts move charge from anions to cations, so they compare only between sites with like neighbours, and to about 0.03 electron. In our tests such counts followed large changes of a gradient, but not always those of about 10%.", "Where the asymmetry is near 1, Vzz's sign and axis say little.", "The remaining notes are on the crystal's structure and ground state.", "The crystal lies 68 meV per atom above another structure of this formula, a measured one (COD 9014162) in space group Pnma."]}, "run_times": {"this_property": ["r²SCAN single point with electric field gradients (10 atoms, 288 k-points): 12 s on 4 vCPUs (AMD EPYC).", "r²SCAN single point (10 atoms, 288 k-points): 17 s on 4 vCPUs (AMD EPYC).", "Together these used 1.9 vCPU-minutes."]}}